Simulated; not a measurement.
{"step": "O–H → H on another O, sought towards the channel's middle, in a cell of charge +1", "site": "one of the stack's own O atoms", "place": "0.4 Å into the amorphous Al₂O₃ from interface 2, amorphous InGa₃Zn₂O₈ over amorphous Al₂O₃", "stack": "amorphous Al₂O₃ on amorphous InGa₃Zn₂O₈", "series": ["a proton's hop in amorphous Al₂O₃, towards the channel's middle, in a stack of amorphous Al₂O₃ on amorphous InGa₃Zn₂O₈, by its depth at interface 2, amorphous InGa₃Zn₂O₈ over amorphous Al₂O₃"], "model": "The clean cell has 270 atoms and is 11.0 × 11.0 Å in the plane. It repeats 14 Å of amorphous InGa₃Zn₂O₈ and 11 Å of amorphous Al₂O₃, with no vacuum. The periodic stack has 14 Å of amorphous InGa₃Zn₂O₈ and 11 Å of amorphous Al₂O₃, with two abrupt interfaces and no hydrogen. Both glasses were melted and quenched together, with walls to keep their cations from mixing, on the learned potential NEP89, and then annealed on the learned potential PET-MAD, while a restraint kept the layers from polarising along the normal. This one was chosen from 8 that r²SCAN relaxed, by their energies, gaps, built-in fields and odd coordinations. It was quenched as InGaZnO₄, and Ga then replaced half of the In, evenly in depth and on the sites with fewer neighbours. r²SCAN aged it by keeping whichever of 1022 local disturbances lowered it, and relaxed its atoms and its period at a fixed area. The glass rearranged on that replacement, with atoms moving by up to 2.2 Å, so a site may have other neighbours than in the InGaZnO₄ stack. It is one model of many possible local structures.", "method": "Plane-wave PAW DFT in our DFT code, with waves that fade out about a cutoff of 510 eV and end at 561, the one k-point (¼, ¼, ¼) and 0.01 eV of Gaussian smearing. A model of springs sketched routes for this step, with its possible partners and the sides from which they meet. A learned potential followed those, and proposed 3 routes. The meta-GGA r²SCAN took a single point at each one's top, and relaxed the ends of the lowest 1, with all atoms free in a fixed lattice. It ran a climbing-image nudged elastic band of five inner images on 1 of them. The screened hybrid HSE06 then relaxed that route's ends and band again. The values in the double range-separated hybrid HISS are single points on HSE06's structures. A charge's periodic images are removed by this study's own solution of Komsa and Pasquarello's model for layered dielectrics. A band edge is the bulk's in the same functional, lined up by the potential in its layer. Every functional's start, top and end were solved with a search for lower electronic states. This is one step at one site of one model, and another mechanism can be lower. The energies have no vibrations, tunnelling or temperature.", "known_errors": "Against 10 measured activation energies of H₂'s reaction with dangling bonds and of the H's loss, with zero-point terms, HSE06 was 0.35 eV off on average (16% of their size). That missed our marks, but beat predicting no change between like cases. The others' mean misses were: HISS 0.36 eV (17%), r²SCAN 0.39 eV (18%). At the Si and Ge of a channel, its barriers counted from H₂ in the gas were on average 0.33 eV too low (21%), and its energies to free an H atom 0.48 eV too high (18%). Some of the measured barriers count from H₂ dissolved in the oxide, which could move that first error by 0.1 eV (6%) either way. Those are all in Si, SiGe, SiC or SiO₂, and no other material's, passivant's or step's energy was checked. In 162 cases drawn at random, a wider search from another seed found a top over 0.1 eV lower in r²SCAN for 11, by up to 1.05 eV (65% of its barrier). In 124 cases, VASP's r²SCAN barrier on the same structures differed by 0.01 eV on average (0.9%).", "notes": ["In HSE06 and r²SCAN the start lies under 0.03 eV below the top, and so is hardly a minimum.", "The two paths differ in whether In26–O87 and In26–O214 change, so some of the functionals' spread may come from that."], "conventions": "The reaction energy is the end's less the start's. Each is this route's own local minimum, with the reactants or the products side by side, and their lowest form can lie well under it. Atoms keep their numbers in the clean stack, but for added ones and the site's own H, which follow those, and z runs across the layers. Each near atom is given in one periodic image, so a bond may cross the cell's edge. An IAO charge is an atom's charge in our DFT code's intrinsic atomic orbitals. This thin cell's gap is wider than the bulk's, so it can hold a carrier on atoms that it would leave in a thick layer.", "bonds_in_HSE06": {"broken": ["In26–O87", "O214–H271"], "formed": ["Ga9–O92", "In26–O214", "O93–H271", "Al148–O214"]}, "barrier_eV": {"HSE06": 0.01, "HISS": 0.02, "r²SCAN": 0.0}, "reverse_barrier_eV": {"HSE06": 0.9, "HISS": 0.96, "r²SCAN": 0.9}, "reaction_energy_eV": {"HSE06": -0.9, "HISS": -0.94, "r²SCAN": -0.9}, "agreement_of_the_functionals": {"spread_of_the_barrier": "0.02 eV, where HSE06's barrier is 0.01 eV", "all_give_the_reaction_energy_one_sign": true}, "paths": {"HSE06": {"distance_along_it_angstrom": [0.0, 0.17, 0.49, 0.86, 1.22, 1.61, 1.93], "uncorrected_energy_eV": [0.0, 0.01, -0.25, -0.61, -0.79, -0.89, -0.91], "lengths_angstrom": {"Ga9–O92": [2.45, 2.43, 2.35, 2.21, 2.1, 2.05, 2.04], "In26–O87": [2.4, 2.41, 2.42, 2.44, 2.5, 2.62, 2.72], "In26–O214": [2.62, 2.58, 2.57, 2.53, 2.46, 2.37, 2.32], "O93–H271": [1.48, 1.33, 1.04, 0.98, 0.97, 0.97, 0.97], "Al148–O214": [2.53, 2.53, 2.35, 2.07, 1.97, 1.95, 1.95], "O214–H271": [1.05, 1.13, 1.48, 1.82, 2.08, 2.33, 2.44]}}, "r²SCAN": {"distance_along_it_angstrom": [0.0, 0.13, 0.46, 0.8, 1.15, 1.53, 1.85], "uncorrected_energy_eV": [0.0, 0.0, -0.26, -0.6, -0.79, -0.89, -0.91], "lengths_angstrom": {"Ga9–O92": [2.41, 2.39, 2.33, 2.2, 2.1, 2.06, 2.05], "O93–H271": [1.48, 1.36, 1.05, 0.99, 0.97, 0.97, 0.97], "Al148–O214": [2.48, 2.49, 2.32, 2.06, 1.97, 1.95, 1.95], "O214–H271": [1.06, 1.12, 1.49, 1.81, 2.08, 2.32, 2.44]}}}, "hydrogen's_vibrations_in_r²SCAN": {"moving_atoms_with_all_others_held": ["H271"], "harmonic_modes_per_cm": {"start": [1212, 1439, 1907], "top": [899, 1308, 1527], "end": [827, 963, 3454]}, "note": "The top's unstable mode needs atoms that are held here, so it isn't among these, and the top's zero-point term keeps a mode too many.", "zero_point_energy_to_add_eV": {"barrier": {"H": -0.051, "D": -0.036}, "reverse_barrier": {"H": -0.094, "D": -0.066}, "reaction_energy": {"H": 0.042, "D": 0.03}}}, "rates": {"about": "Estimates as (kT/h) exp(−barrier/kT), with any zero-point term above, and with no entropy or tunnelling. They are for atoms that already lie as at that end, so the supply of a reactant isn't in them. A barrier under 0.15 eV has none, nor has a path with no top between its ends, or an end that is held or that lies over a dip. The isotope ratio is from the harmonic partition functions of the modes above. An error of 0.1 eV is a factor of 18 at 125 °C, and of 6 at 400 °C.", "reverse at 125 °C": {"log10_per_second": {"HSE06": 2.7, "HISS": 2.0, "r²SCAN": 2.7}, "spread_in_decades": 0.7, "rate_over_that_with_D_for_every_moving_H": 2.3}, "reverse at 400 °C": {"log10_per_second": {"HSE06": 7.1, "HISS": 6.7, "r²SCAN": 7.1}, "spread_in_decades": 0.4, "rate_over_that_with_D_for_every_moving_H": 1.6}}, "electrons_in_HSE06": {"gap of amorphous InGa₃Zn₂O₈, eV": 2.86, "start": {"iao_charges": {"H271": 0.36, "O93": -0.94, "O214": -0.78}}, "top": {"iao_charges": {"H271": 0.36, "O93": -0.92, "O214": -0.79}}, "end": {"iao_charges": {"H271": 0.37, "O93": -0.83, "O214": -0.85}}}, "ends_in_HSE06": {"start": [{"atom": "H271", "bonds_angstrom": {"O214": 1.047}}, {"atom": "O93", "bonds_angstrom": {"Ga9": 1.92, "Zn48": 2.033, "In26": 2.25}, "bond_angles_degrees": [94.3, 124.7, 126.5]}, {"atom": "O214", "bonds_angstrom": {"H271": 1.047, "Al177": 1.801, "Ga28": 2.008}, "bond_angles_degrees": [98.7, 101.9, 122.0]}], "end": [{"atom": "H271", "bonds_angstrom": {"O93": 0.971}}, {"atom": "O93", "bonds_angstrom": {"H271": 0.971, "Ga9": 2.091, "Zn48": 2.152, "In26": 2.375}, "bond_angles_degrees": [90.1, 100.3, 102.2, 105.0, 123.1, 131.7]}, {"atom": "O214", "bonds_angstrom": {"Al177": 1.784, "Al148": 1.953, "Ga28": 2.036, "In26": 2.316}, "bond_angles_degrees": [91.1, 96.6, 99.8, 113.3, 115.9, 133.8]}]}, "near_atoms_in_HSE06_angstrom": {"start": {"H271": [0.05, 0.08, -0.06], "O214": [0.55, 0.89, -0.51], "O93": [-0.34, -1.05, 0.8], "Al177": [-0.17, 0.77, -2.16], "In26": [1.81, -0.56, 1.27], "O76": [0.5, 1.1, 2.12], "O194": [-1.82, 0.4, -1.63], "Ga28": [0.09, 2.39, 0.75], "Zn48": [-1.05, -0.29, 2.55], "Ga9": [-0.99, -2.65, -0.03], "O222": [0.46, -0.67, -2.83], "O69": [2.54, -1.61, -0.47], "O114": [-1.62, 2.65, 0.02], "Al181": [-2.78, 1.47, -0.56], "O80": [3.14, 1.01, 0.85], "Al148": [2.89, 1.77, -0.81], "O89": [-2.69, -2.09, -0.73], "O94": [1.8, 3.08, 0.0], "Al160": [-2.81, -0.97, -2.17], "O267": [-0.27, 2.36, -2.9], "O128": [-0.4, -3.71, 1.34], "O197": [2.43, 2.03, -2.51], "O87": [2.52, -0.05, 3.5], "Zn45": [-0.68, -3.08, 3.1], "O92": [-1.85, -4.84, -0.72]}, "top, those over 0.1 Å from the start": {"H271": [0.0, 0.0, 0.0]}, "end, those over 0.1 Å from the start": {"H271": [-0.88, -0.54, 0.13], "O214": [0.92, 0.94, -0.56], "O93": [-0.59, -1.19, 0.79], "Al177": [-0.04, 0.74, -2.05], "In26": [1.66, -0.51, 1.09], "O76": [0.44, 1.01, 2.1], "O194": [-1.69, 0.3, -1.46], "Zn48": [-1.11, -0.31, 2.69], "Ga9": [-1.13, -3.01, -0.09], "Al148": [2.72, 1.66, -0.8], "O89": [-2.74, -2.19, -0.78], "O87": [2.53, 0.0, 3.61]}}, "run_times": ["r²SCAN relaxation in our DFT code (270 atoms): 85 s on 16 vCPUs (AMD EPYC).", "r²SCAN single point with a search for lower states in our DFT code, 4 runs (270 to 271 atoms): 137 to 200 s each on 16 vCPUs (AMD EPYC).", "sketches of the reaction's routes from a model of springs: 3 s on 2 vCPUs (AMD EPYC).", "searches for saddles and their ends with a learned potential, and not DFT (271 atoms): 63 s on one shared H100.", "r²SCAN single point in our DFT code, 3 runs (271 atoms): 37 to 63 s each on 16 vCPUs (AMD EPYC).", "r²SCAN relaxation of a reaction's end in our DFT code, 2 runs (271 atoms): 128 to 134 s each on 16 vCPUs (AMD EPYC).", "r²SCAN elastic band in our DFT code (271 atoms): 761 s on 16 vCPUs (AMD EPYC).", "HSE06 relaxation in our DFT code (270 atoms): 25 s on one H200.", "HSE06 single point with a search for lower states in our DFT code (270 atoms): 588 s on 32 vCPUs (AMD EPYC).", "HSE06 relaxation of a reaction's end in our DFT code (271 atoms): 15 s on one H200.", "HSE06 relaxation of a reaction's end in our DFT code (271 atoms): 22 s on one H100.", "HSE06 elastic band in our DFT code (271 atoms): 72 s on one H200.", "HSE06 single point with a search for lower states in our DFT code, 2 runs (271 atoms): 38 to 39 s each on one H100.", "HSE06 single point with a search for lower states in our DFT code (271 atoms): 38 s on one H200.", "HISS single point with a search for lower states in our DFT code, 3 runs (271 atoms): 53 to 63 s each on one H100.", "HISS single point with a search for lower states in our DFT code (270 atoms): 559 s on 32 vCPUs (AMD EPYC).", "r²SCAN displacements of hydrogen in our DFT code, 3 runs (271 atoms): 206 to 255 s each on 16 vCPUs (AMD EPYC)."]}